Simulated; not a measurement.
{"formula": "Mg2Co12P7", "space_group": "P-6", "property": "orbital make-up of the electronic states", "method": {"name": "r²SCAN, with Löwdin's projections of the states", "program": "our DFT code", "known_error": "In our tests on 61 crystals, our DFT code and VASP agreed within 0.05 eV on a centre and 1 point on a share nine times in ten, but another choice of orbitals often changes a share by 10 to 60% of itself, and typically moves a centre by 0.1 eV, or by 0.3 for an early metal's d and 0.7 for a metal's p."}, "notes": ["Our DFT code projects the states on free atoms' orbitals, made orthogonal by Löwdin's method, and our own script averages over energy, so counts and shares are approximate.", "A shell's centre is the mean energy of the middle 80% of its filled states, over all its element's atoms, and its marks are the means around their 10% and 90% points. Its count includes its share of the bonds, so a formally empty shell has one too.", "Energies are from the Fermi level, and states are counted down to −12 eV, or −17 for P 3p. A shell may have gaps between its marks, so its centre is a mean and needn't be a level. Weight in a distant band can pull a mark far out, and the centre too.", "Densities of states are of both spins, and are converged to about 5%, except beside narrow peaks and in dips. Those at the Fermi level are averaged over about 0.1 eV, so beside a steep edge they take in its tail.", "The rest of the states lies in shells that aren't named, such as most elements' outer s, or in no orbital, as between the atoms. Most metals' empty p shells aren't projected on, so their neighbours' counts and shares take in part of that weight.", "The remaining notes are on the crystal's structure and ground state.", "r²SCAN can give a metal moments that are too large, or that the real one lacks, and can choose the wrong order."], "structure": {"cell": {"a": 8.862, "c": 3.467}, "sites": [["Mg", "1a", 0, 0, 0], ["Mg", "1d", "1/3", "2/3", 0.5], ["Co", "3j", 0.104, 0.396, 0], ["Co", "3j", 0.3924, 0.215, 0], ["Co", "3k", 0.0503, 0.7734, 0.5], ["Co", "3k", 0.5339, 0.0992, 0.5], ["P", "1e", "2/3", "1/3", 0], ["P", "3j", 0.079, 0.6271, 0], ["P", "3k", 0.2589, 0.0423, 0.5]], "relaxed_in": "r²SCAN", "starting_structure": "a measured one from the Crystallography Open Database"}, "values": {"filled_shells": {"Co 3d": {"electrons_per_atom": 8.0, "centre_eV": -2.26, "lower_mark_eV": -4.9, "upper_mark_eV": -0.8}, "P 3p": {"electrons_per_atom": 3.8, "centre_eV": -5.64, "lower_mark_eV": -7.6, "upper_mark_eV": -2.8}}, "states_at_the_fermi_level_per_eV_per_atom": 0.42, "mean_states_per_eV_per_atom_in_ranges_from_the_fermi_level": {"−1.5 to 0 eV": 1.11, "−0.3 to 0 eV": 0.48, "0 to 0.3 eV": 0.36, "0 to 1.5 eV": 0.52}, "shares_at_the_fermi_level_percent": {"Co 3d": 78, "P 3p": 14, "the rest": 8}, "states_at_the_fermi_level_per_eV_per_atom_of_its_element": {"Co 3d": 0.58, "P 3p": 0.17}}, "ground_state": {"method": "r²SCAN", "program": "our DFT code", "energy_above_hull_meV_per_atom": 0, "magnetic_order": "ferromagnetic"}, "notes_on_the_results": {"notes": ["Within 1.5 eV of the Fermi level the density of states, per eV and atom and averaged over about 0.1 eV, is highest (2.03) at −1.25 eV. It stays above half of that from −2.33 to −0.83 eV. Within 1.5 eV of the Fermi level it is lowest (0.33) at +0.20 eV."]}, "run_times": {"this_property": ["Our DFT code, r²SCAN single point with density of states (21 atoms, 250 k-points, 1,539-point k-mesh for the density of states, spin-polarised): 3.3 min on 16 vCPUs (AMD EPYC)."]}}